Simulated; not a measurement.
{"formula": "Ca3Mg7Cu4", "space_group": "C2/m", "property": "optical response and colour of a metal", "method": {"name": "r²SCAN", "program": "dft", "known_error": "In our tests on 21 metals, its reflectance near 633 nm missed the measured one by 4 percentage points in the median, but by 19 to 28 in copper, TiN and AuAl₂, and in an earlier test by 38 in VN."}, "notes": ["The spectrum is that of independent particles, without local fields or spin–orbit coupling. The free electrons' damping isn't calculated, but taken as 0.1 eV. The transitions between bands are smeared by 0.1 eV, and their lifetimes, which would smooth peaks and dips, are left out.", "A reflectance is a flat surface's at normal incidence, and the colour is that of its mirror reflection in daylight. They and ε are means over polarisations. The film is free-standing and has that mean ε, and the sunlight is AM1.5G. The sphere is far smaller than the wavelength, and a value for a range is a mean over photon energy.", "r²SCAN puts the filled d bands of Cu too high, so any transitions from them begin too low, in a true metal by some tenths of an eV.", "The lowest plasmon is taken as the first energy at which ε₁ rises through zero with an ε₂ under 2, or under 5 if that zero is sharp. The strongest peak of energy loss can lie far higher. Over 8 eV ε₁ often grazes zero, so the plasmon can be many eV wide, and another zero could have counted. Its energy hasn't been tested against measurement."], "values": {"unscreened_plasma_energy_of_free_electrons_eV": 4.7, "least_unscreened_plasma_energy_over_polarisations_eV": 3.86, "polarisation_of_plasmon_and_onset": "in the direction in which the crystal conducts best", "lowest_plasmon_eV": 10.77, "interband_onset_eV": null, "reflectance_percent": {"450 nm": 72, "550 nm": 83, "633 nm": 84, "650 nm": 85}, "permittivity_at_633_nm": {"ε1": -18, "ε2": 7.5}, "interband_ε2": {"0.5 eV": 138, "0.75 eV": 74, "1 eV": 39, "1.25 eV": 21, "1.5 eV": 14, "2 eV": 6.7, "3 eV": 4.3, "5 eV": 2.5}, "plasmonic_quality_−ε1/ε2_at_633_nm": 2.4, "colour_CIELAB": {"L*": 93, "a*": -2, "b*": 8, "C*": 8}, "sunlight_absorbed_by_an_opaque_piece_percent": 18, "daylight_through_a_10_nm_film_percent": 42, "width_of_hyperbolic_range_eV": 0.0, "absorption_of_a_small_sphere_in_water_um2_per_um3": {"400 to 700 nm": 27, "700 to 1350 nm": 2.1}, "mean_interband_ε2_from_800_to_2500_nm": 49}, "structure": {"cell": {"a": 16.503, "b": 4.314, "c": 10.371, "beta": 123.98}, "sites": [["Ca", "2a", 0, 0, 0], ["Ca", "4i", 0.3087, 0, 0.2957], ["Mg", "2c", 0, 0, 0.5], ["Mg", "4i", 0.1676, 0, 0.4273], ["Mg", "4i", 0.3174, 0, 0.9813], ["Mg", "4i", 0.4895, 0, 0.7121], ["Cu", "4i", 0.1124, 0, 0.8221], ["Cu", "4i", 0.334, 0, 0.732]], "relaxed_in": "r²SCAN", "starting_structure": "a calculated one from the Alexandria database"}, "ground_state": {"method": "r²SCAN", "program": "dft", "energy_above_hull_meV_per_atom": 57, "magnetic_order": "none"}, "notes_on_the_results": {"notes": ["The free electrons' plasma energy is 4.70 eV (5.5 along b, 4.6 at 50° from a and 3.9 at 16° from c). The plasmon is given for light polarised in the direction in which the crystal conducts best. With the transitions between bands, the lowest plasmon lies at 10.77 eV, where that polarisation's ε₁ rises through zero and ε₂, with the free electrons' part, is 0.37.", "For light polarised in the direction in which the crystal conducts best, the ε₂ of the transitions between bands is already over 1 at 0.3 eV, the lowest energy that is looked at, so no onset is given. A clear window, in which it stays under 1 just above the plasmon, is looked for only where the plasmon lies under 5 eV.", "At 633 nm, depending on the polarisation, the reflectance runs from 83 to 86%, a contrast of 3 points.", "The absorption of a small sphere of it in water has no strong, clear peak between 0.5 and 5 eV, but rises to 157 μm² per μm³ by 5 eV. The sphere's plasmon needs ε₁ near −3.5 and a small ε₂."]}, "run_times": {"this_property": ["r²SCAN single point with independent-particle optics (14 atoms, 225 k-points, 193 bands, k·p interpolation between the k-points): 50 s on 16 vCPUs (AMD EPYC)."]}}